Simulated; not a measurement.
{"formula": "BaAu4Al8Ge", "space_group": "P4mm", "property": "electric field gradients and quadrupole couplings", "method": {"name": "r²SCAN", "program": "dft", "known_error": "These runs use's own PAW data, which differ from the ground state's."}, "notes": ["The gradients are for atoms at rest. Vzz is the tensor's principal value of largest size. A coupling is the size of eQVzz/h, for the isotope's tabulated quadrupole moment Q (Stone, IAEA, INDC(NDS)-0833, 2021). A site's number counts its element's sites in the structure's order.", "Spin–orbit coupling is left out, which can move the gradients at and beside Au. In our tests it moved some heavy elements' by next to nothing, and Bi's in Bi₂Se₃ by over half."], "caution": "Some of these results are doubtful; see the notes after them.", "structure": {"cell": {"a": 4.334, "c": 14.567}, "sites": [["Ba", "1a", 0, 0, 0], ["Au", "1a", 0, 0, 0.2915], ["Au", "1a", 0, 0, 0.6964], ["Au", "1b", 0.5, 0.5, 0.4948], ["Au", "1b", 0.5, 0.5, 0.894], ["Al", "2c", 0.5, 0, 0.196], ["Al", "2c", 0.5, 0, 0.3941], ["Al", "2c", 0.5, 0, 0.5967], ["Al", "2c", 0.5, 0, 0.796], ["Ge", "1b", 0.5, 0.5, 0.0884]], "relaxed_in": "r²SCAN", "starting_structure": "a calculated one, made by putting other elements into a structure from the Materials Project or the Crystallography Open Database and relaxing it with the learned potential PET-OMat"}, "values": {"sites": {"Ba": {"Vzz_1e21_V_per_m2": 7.82, "asymmetry": 0.0, "isotope": "137Ba", "quadrupole_coupling_size_MHz": 44.6, "highest_NQR_line_MHz": 22.3}, "Au1": {"Vzz_1e21_V_per_m2": 7.39, "asymmetry": 0.0, "Vzz_axis": "along c", "isotope": "197Au", "quadrupole_coupling_size_MHz": 97.8, "highest_NQR_line_MHz": 48.9}, "Au2": {"Vzz_1e21_V_per_m2": 12.5, "asymmetry": 0.0, "Vzz_axis": "along c", "isotope": "197Au", "quadrupole_coupling_size_MHz": 165, "highest_NQR_line_MHz": 82.7}, "Au3": {"Vzz_1e21_V_per_m2": -5.67, "asymmetry": 0.0, "Vzz_axis": "along c", "isotope": "197Au", "quadrupole_coupling_size_MHz": 75.0, "highest_NQR_line_MHz": 37.5}, "Au4": {"Vzz_1e21_V_per_m2": 3.09, "asymmetry": 0.0, "Vzz_axis": "along c (towards a neighbouring Ge)", "isotope": "197Au", "quadrupole_coupling_size_MHz": 40.9, "highest_NQR_line_MHz": 20.5}, "Al1": {"Vzz_1e21_V_per_m2": 2.26, "asymmetry": 0.41, "isotope": "27Al", "quadrupole_coupling_size_MHz": 8.01, "highest_NQR_line_MHz": 2.33}, "Al2": {"Vzz_1e21_V_per_m2": -0.11, "asymmetry": 0.16, "isotope": "27Al", "quadrupole_coupling_size_MHz": 0.401, "highest_NQR_line_MHz": 0.12}, "Al3": {"Vzz_1e21_V_per_m2": 0.3, "asymmetry": 0.92, "isotope": "27Al", "quadrupole_coupling_size_MHz": 1.06, "highest_NQR_line_MHz": 0.284}, "Al4": {"Vzz_1e21_V_per_m2": 1.31, "asymmetry": 0.3, "isotope": "27Al", "quadrupole_coupling_size_MHz": 4.64, "highest_NQR_line_MHz": 1.37}, "Ge": {"Vzz_1e21_V_per_m2": 0.76, "asymmetry": 0.0, "isotope": "73Ge", "quadrupole_coupling_size_MHz": 3.61, "highest_NQR_line_MHz": 0.602}}}, "ground_state": {"method": "r²SCAN", "program": "dft", "energy_above_hull_meV_per_atom": 0, "magnetic_order": "none"}, "notes_on_the_results": {"notes": ["At Au1, a coarser mesh of k-points changes the gradient by 18%.", "At Au2, a coarser mesh of k-points changes the gradient by 7%.", "At Au3, a coarser mesh of k-points changes the gradient by 19%.", "At Au4, a coarser mesh of k-points changes the gradient by 8%.", "By Löwdin's projections in the DFT code, Au1's d orbitals hold 9.48 electrons, and dxy + dx²−y² − (dxz + dyz)/2 − dz² is −0.02, with z along the axis of Vzz; Au2's d orbitals hold 9.49 electrons, and dxy + dx²−y² − (dxz + dyz)/2 − dz² is −0.03, with z along the axis of Vzz; Au3's d orbitals hold 9.49 electrons, and dxy + dx²−y² − (dxz + dyz)/2 − dz² is −0.01, with z along the axis of Vzz. These counts move charge from anions to cations, so they compare only between sites with like neighbours, and to about 0.03 electron. A positive imbalance makes Vzz more positive, but uneven p orbitals, which aren't counted, often outweigh it.", "The gradient at Au1, Au2, Au3 and Au4 is less sure than the known error says. Those of linear gold(I) were 11 to 38% too small, and those of square-planar gold(III) up to 1.9 mm/s off, most of all where the measured one is near zero.", "At Ba, Al1, Al2, Al3, Al4 and Ge, a coarser mesh of k-points may change the gradient by up to a quarter, or by 0.04 × 10²¹ V/m² where it is small.", "Where the asymmetry is near 1, Vzz's sign and axis say little."]}, "run_times": {"this_property": ["r²SCAN single point with electric field gradients (14 atoms, 726 k-points): 38 s on 4 vCPUs (Intel Xeon).", "r²SCAN single point with electric field gradients on a coarser k-mesh as a check (14 atoms, 324 k-points): 39 s on 4 vCPUs (Intel Xeon).", "r²SCAN single point (14 atoms, 324 k-points): 41 s on 4 vCPUs (AMD EPYC).", "Together these used 7.9 vCPU-minutes."]}}